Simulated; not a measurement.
{"formula": "Ni5GeSb", "space_group": "P4/mmm", "property": "Mössbauer parameters", "of": {"nucleus": "121Sb"}, "method": {"name": "r²SCAN", "program": "dft", "known_error": "In our tests its isomer shifts missed 16 measured ones by 0.5 mm/s on average, and its quadrupole couplings missed 83 measured ones of various elements, three of them Sb's, by 10% in the median."}, "notes": ["The parameters are for atoms at rest. Velocities are for the γ ray of 37.13 keV. The coupling is eQVzz, for the ground level's tabulated quadrupole moment Q of −543 mb (Stone, IAEA, INDC(NDS)-0833, 2021).", "The isomer shift is against InSb, from the density at the nucleus by a straight line that is fitted to the measured shifts of 16 sites. In our tests that line put InSb itself at +0.47 mm/s, and not at zero. How well it ranks similar crystals hasn't been tested.", "Spin–orbit coupling is left out, which can move the gradients at and beside Sb. In our tests it moved some heavy elements' by next to nothing, and Bi's in Bi₂Se₃ by over half."], "structure": {"cell": {"a": 3.612, "c": 6.943}, "sites": [["Ni", "1a", 0, 0, 0], ["Ni", "4i", 0, 0.5, 0.2419], ["Ge", "1c", 0.5, 0.5, 0], ["Sb", "1b", 0, 0, 0.5]], "relaxed_in": "r²SCAN", "starting_structure": "a guess, made by putting other elements into a known structure and scaling its cell"}, "values": {"sites": {"Sb": {"isomer_shift_mm_per_s": 2.2, "quadrupole_coupling_mm_per_s": 3.03, "Vzz_1e21_V_per_m2": -6.91, "asymmetry": 0, "Vzz_axis": "along c"}}}, "ground_state": {"method": "r²SCAN", "program": "dft", "energy_above_hull_meV_per_atom": 59, "magnetic_order": "none"}, "notes_on_the_results": {"notes": ["By Löwdin's projections, Sb's valence shell holds 1.62 s and 3.69 p electrons, of which the p orbital along the axis of Vzz holds 1.27 electrons, and the two across it 1.21 each on average. These counts move charge from anions to cations, so they compare only between sites with like neighbours, and to about 0.03 electron. In our tests an imbalance of under 0.2 electron followed the gradient poorly. In a few test crystals an s electron was worth about −19 mm/s of shift, and a p electron +1."]}, "run_times": {"this_property": ["r²SCAN single point with electric field gradients (7 atoms, 4,096 k-points): 22 s on 16 vCPUs (AMD EPYC).", "r²SCAN single point with electric field gradients (7 atoms, 1,944 k-points): 20 s on 4 vCPUs (AMD EPYC).", "r²SCAN single point (7 atoms, 968 k-points): 18 s on 4 vCPUs (AMD EPYC).", "Together these used 8.4 vCPU-minutes."]}}